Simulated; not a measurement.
{"series": "recombinative desorption, as the reaction changes (crystal: InP; face: (001)-2×4 with mixed dimers; cover of the other sites: none; site: the two atoms of one dimer)", "what_changes": "the reaction", "about": "These values are gathered from the members' own records, and the series may have further members that aren't given here. A pair of members is compared in the methods that have both. The methods disagree on it if two put it in opposite orders, each by more than any stated margin, and it's otherwise too close to tell if one is within that margin. Signs are counted likewise. A percentage is null where the mean size is within the margin. Agreement between methods doesn't show that they're right.", "quantities": [{"quantity": "the barrier from the lowest earlier minimum on the surface to the saddle, in eV", "methods_and_checks": ["Plane-wave PAW DFT on slabs in the DFT code, with no zero-point terms. A learned potential proposed the structures, r²SCAN+rVV10 converged them, and any other method is a single point on those. This sort of step missed our check against measurements. Against 6 measured barriers to the desorption of H₂ from Si, Ge and diamond, and of HCl and HBr from Ge, with zero-point terms added and the lowest of our mechanisms for each, r²SCAN+rVV10 was off by 0.33 eV on average (15% of their mean size), and too high in 4. On the same structures the error was 0.34 eV (15%) in HSE06-D3(BJ), 0.43 eV (19%) in rev-vdW-DF2, 0.49 eV (21%) in RPBE. Of 8 differences over 0.3 eV between those cases, r²SCAN+rVV10 had the right sign in 8, and was off by 0.63 eV (39%) on average. Most of the references rest on desorption peaks with an assumed prefactor, and are uncertain by about 15%. The largest misses, on diamond, are each for one mechanism. RPBE has no dispersion term, so can put a state that dispersion binds, as it does a large adsorbed molecule, far too high. The methods' agreement is therefore also counted without it."], "members": [{"member": "CH₃* + H* → CH₄(g), at the two atoms of one dimer (In–CH₃ and P–H)", "r²SCAN+rVV10": 1.54, "HSE06-D3(BJ)": 1.62, "rev-vdW-DF2": 1.51, "RPBE": 1.57, "ωB97M-V": 1.84}, {"member": "Cl* + H* → HCl(g), at the two atoms of one dimer (In–Cl and P–H)", "note": "The path rises with no saddle."}, {"member": "C₂H₅* + H* → C₂H₆(g), at the two atoms of one dimer (In–C₂H₅ and P–H)", "note": "Its own record lists a doubt.", "r²SCAN+rVV10": 1.49, "HSE06-D3(BJ)": 1.56, "rev-vdW-DF2": 1.47, "RPBE": 1.55, "ωB97M-V": 1.77}, {"member": "H* + H* → H₂(g), at the two atoms of one dimer (In–H and P–H)", "r²SCAN+rVV10": 1.34, "HSE06-D3(BJ)": 1.42, "rev-vdW-DF2": 1.29, "RPBE": 1.32, "ωB97M-V": 1.67}], "agreement": {"margin": 0.03, "all methods but RPBE": {"on_each_member's_sign": {"agree": 3, "disagree": 0}, "on_each_pair's_order": {"agree": 3, "disagree": 0}}, "all methods": {"on_each_member's_sign": {"agree": 3, "disagree": 0}, "on_each_pair's_order": {"agree": 2, "disagree": 0, "too_close_to_tell": 1}}, "HSE06-D3(BJ) against r²SCAN+rVV10": {"on_each_member's_sign": {"agree": 3, "disagree": 0}, "on_each_pair's_order": {"agree": 3, "disagree": 0}, "mean_difference": 0.0767, "mean_absolute_difference_as_percent_of_the_mean_size": 5.3, "mean_absolute_difference_in_changes_between_members_as_percent_of_their_mean_size": 5.0}, "rev-vdW-DF2 against r²SCAN+rVV10": {"on_each_member's_sign": {"agree": 3, "disagree": 0}, "on_each_pair's_order": {"agree": 3, "disagree": 0}, "mean_difference": -0.0333, "mean_absolute_difference_as_percent_of_the_mean_size": 2.3, "mean_absolute_difference_in_changes_between_members_as_percent_of_their_mean_size": 15.0}, "ωB97M-V against r²SCAN+rVV10": {"on_each_member's_sign": {"agree": 3, "disagree": 0}, "on_each_pair's_order": {"agree": 3, "disagree": 0}, "mean_difference": 0.303, "mean_absolute_difference_as_percent_of_the_mean_size": 20.8, "mean_absolute_difference_in_changes_between_members_as_percent_of_their_mean_size": 25.0}, "RPBE against r²SCAN+rVV10": {"on_each_member's_sign": {"agree": 3, "disagree": 0}, "on_each_pair's_order": {"agree": 2, "disagree": 0, "too_close_to_tell": 1}, "mean_difference": 0.0233, "mean_absolute_difference_as_percent_of_the_mean_size": 2.5, "mean_absolute_difference_in_changes_between_members_as_percent_of_their_mean_size": 40.0}}}, {"quantity": "the largest rise on the whole way from the reactants to the products, any desorption included, in eV", "methods_and_checks": ["Plane-wave PAW DFT on slabs in the DFT code, with no zero-point terms. A learned potential proposed the structures, r²SCAN+rVV10 converged them, and any other method is a single point on those. This sort of step missed our check against measurements. Against 6 measured barriers to the desorption of H₂ from Si, Ge and diamond, and of HCl and HBr from Ge, with zero-point terms added and the lowest of our mechanisms for each, r²SCAN+rVV10 was off by 0.33 eV on average (15% of their mean size), and too high in 4. On the same structures the error was 0.34 eV (15%) in HSE06-D3(BJ), 0.43 eV (19%) in rev-vdW-DF2, 0.49 eV (21%) in RPBE. Of 8 differences over 0.3 eV between those cases, r²SCAN+rVV10 had the right sign in 8, and was off by 0.63 eV (39%) on average. Most of the references rest on desorption peaks with an assumed prefactor, and are uncertain by about 15%. The largest misses, on diamond, are each for one mechanism. RPBE has no dispersion term, so can put a state that dispersion binds, as it does a large adsorbed molecule, far too high. The methods' agreement is therefore also counted without it."], "members": [{"member": "CH₃* + H* → CH₄(g), at the two atoms of one dimer (In–CH₃ and P–H)", "r²SCAN+rVV10": 1.54, "HSE06-D3(BJ)": 1.62, "rev-vdW-DF2": 1.51, "RPBE": 1.57, "ωB97M-V": 1.84}, {"member": "Cl* + H* → HCl(g), at the two atoms of one dimer (In–Cl and P–H)", "note": "No saddle was found.", "r²SCAN+rVV10": 1.59, "HSE06-D3(BJ)": 1.6, "rev-vdW-DF2": 1.39, "RPBE": 1.2, "ωB97M-V": 1.61}, {"member": "C₂H₅* + H* → C₂H₆(g), at the two atoms of one dimer (In–C₂H₅ and P–H)", "note": "Its own record lists a doubt.", "r²SCAN+rVV10": 1.49, "HSE06-D3(BJ)": 1.56, "rev-vdW-DF2": 1.47, "RPBE": 1.55, "ωB97M-V": 1.77}, {"member": "H* + H* → H₂(g), at the two atoms of one dimer (In–H and P–H)", "r²SCAN+rVV10": 1.34, "HSE06-D3(BJ)": 1.42, "rev-vdW-DF2": 1.29, "RPBE": 1.32, "ωB97M-V": 1.67}], "agreement": {"margin": 0.03, "all methods but RPBE": {"on_each_member's_sign": {"agree": 4, "disagree": 0}, "on_each_pair's_order": {"agree": 3, "disagree": 3}}, "all methods": {"on_each_member's_sign": {"agree": 4, "disagree": 0}, "on_each_pair's_order": {"agree": 2, "disagree": 3, "too_close_to_tell": 1}}, "HSE06-D3(BJ) against r²SCAN+rVV10": {"on_each_member's_sign": {"agree": 4, "disagree": 0}, "on_each_pair's_order": {"agree": 5, "disagree": 0, "too_close_to_tell": 1}, "mean_difference": 0.06, "mean_absolute_difference_as_percent_of_the_mean_size": 4.0, "mean_absolute_difference_in_changes_between_members_as_percent_of_their_mean_size": 27.5}, "rev-vdW-DF2 against r²SCAN+rVV10": {"on_each_member's_sign": {"agree": 4, "disagree": 0}, "on_each_pair's_order": {"agree": 4, "disagree": 2}, "mean_difference": -0.075, "mean_absolute_difference_as_percent_of_the_mean_size": 5.0, "mean_absolute_difference_in_changes_between_members_as_percent_of_their_mean_size": 70.0}, "ωB97M-V against r²SCAN+rVV10": {"on_each_member's_sign": {"agree": 4, "disagree": 0}, "on_each_pair's_order": {"agree": 3, "disagree": 3}, "mean_difference": 0.232, "mean_absolute_difference_as_percent_of_the_mean_size": 15.6, "mean_absolute_difference_in_changes_between_members_as_percent_of_their_mean_size": 118.7}, "RPBE against r²SCAN+rVV10": {"on_each_member's_sign": {"agree": 4, "disagree": 0}, "on_each_pair's_order": {"agree": 2, "disagree": 3, "too_close_to_tell": 1}, "mean_difference": -0.08, "mean_absolute_difference_as_percent_of_the_mean_size": 8.4, "mean_absolute_difference_in_changes_between_members_as_percent_of_their_mean_size": 175.0}}}, {"quantity": "the reaction energy, in eV", "methods_and_checks": ["Plane-wave PAW DFT on slabs in the DFT code, with no zero-point terms. A learned potential proposed the structures, r²SCAN+rVV10 converged them, and any other method is a single point on those. This sort of step missed our check against measurements. Against 6 measured barriers to the desorption of H₂ from Si, Ge and diamond, and of HCl and HBr from Ge, with zero-point terms added and the lowest of our mechanisms for each, r²SCAN+rVV10 was off by 0.33 eV on average (15% of their mean size), and too high in 4. On the same structures the error was 0.34 eV (15%) in HSE06-D3(BJ), 0.43 eV (19%) in rev-vdW-DF2, 0.49 eV (21%) in RPBE. Of 8 differences over 0.3 eV between those cases, r²SCAN+rVV10 had the right sign in 8, and was off by 0.63 eV (39%) on average. Most of the references rest on desorption peaks with an assumed prefactor, and are uncertain by about 15%. The largest misses, on diamond, are each for one mechanism. RPBE has no dispersion term, so can put a state that dispersion binds, as it does a large adsorbed molecule, far too high. The methods' agreement is therefore also counted without it."], "members": [{"member": "CH₃* + H* → CH₄(g), at the two atoms of one dimer (In–CH₃ and P–H)", "r²SCAN+rVV10": -0.11, "HSE06-D3(BJ)": -0.08, "rev-vdW-DF2": -0.21, "RPBE": -0.41, "ωB97M-V": -0.03}, {"member": "Cl* + H* → HCl(g), at the two atoms of one dimer (In–Cl and P–H)", "r²SCAN+rVV10": 1.59, "HSE06-D3(BJ)": 1.6, "rev-vdW-DF2": 1.39, "RPBE": 1.2, "ωB97M-V": 1.61}, {"member": "C₂H₅* + H* → C₂H₆(g), at the two atoms of one dimer (In–C₂H₅ and P–H)", "note": "Its own record lists a doubt.", "r²SCAN+rVV10": -0.12, "HSE06-D3(BJ)": -0.09, "rev-vdW-DF2": -0.2, "RPBE": -0.49, "ωB97M-V": -0.06}, {"member": "H* + H* → H₂(g), at the two atoms of one dimer (In–H and P–H)", "r²SCAN+rVV10": 0.35, "HSE06-D3(BJ)": 0.41, "rev-vdW-DF2": 0.2, "RPBE": 0.1, "ωB97M-V": 0.46}], "agreement": {"margin": 0.03, "all methods but RPBE": {"on_each_member's_sign": {"agree": 3, "disagree": 0, "too_close_to_tell": 1}, "on_each_pair's_order": {"agree": 5, "disagree": 0, "too_close_to_tell": 1}}, "all methods": {"on_each_member's_sign": {"agree": 3, "disagree": 0, "too_close_to_tell": 1}, "on_each_pair's_order": {"agree": 5, "disagree": 0, "too_close_to_tell": 1}}, "HSE06-D3(BJ) against r²SCAN+rVV10": {"on_each_member's_sign": {"agree": 4, "disagree": 0}, "on_each_pair's_order": {"agree": 5, "disagree": 0, "too_close_to_tell": 1}, "mean_difference": 0.0325, "mean_absolute_difference_as_percent_of_the_mean_size": 6.0, "mean_absolute_difference_in_changes_between_members_as_percent_of_their_mean_size": 2.7}, "rev-vdW-DF2 against r²SCAN+rVV10": {"on_each_member's_sign": {"agree": 4, "disagree": 0}, "on_each_pair's_order": {"agree": 5, "disagree": 0, "too_close_to_tell": 1}, "mean_difference": -0.133, "mean_absolute_difference_as_percent_of_the_mean_size": 24.4, "mean_absolute_difference_in_changes_between_members_as_percent_of_their_mean_size": 7.3}, "ωB97M-V against r²SCAN+rVV10": {"on_each_member's_sign": {"agree": 3, "disagree": 0, "too_close_to_tell": 1}, "on_each_pair's_order": {"agree": 5, "disagree": 0, "too_close_to_tell": 1}, "mean_difference": 0.0675, "mean_absolute_difference_as_percent_of_the_mean_size": 12.4, "mean_absolute_difference_in_changes_between_members_as_percent_of_their_mean_size": 5.2}, "RPBE against r²SCAN+rVV10": {"on_each_member's_sign": {"agree": 4, "disagree": 0}, "on_each_pair's_order": {"agree": 5, "disagree": 0, "too_close_to_tell": 1}, "mean_difference": -0.328, "mean_absolute_difference_as_percent_of_the_mean_size": 60.4, "mean_absolute_difference_in_changes_between_members_as_percent_of_their_mean_size": 8.8}}}]}